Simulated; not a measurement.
{"material": "LaTe on 6H-SiC(0001)", "family": "contacts to silicon carbide", "design": {"semiconductor": "6H-SiC", "face": "(0001)", "contact": "LaTe"}, "name": "LaTe on 6H-SiC(0001)", "semiconductor": "6H-SiC", "semiconductor_face": "(0001)", "contact": "LaTe", "contact_structure": "relaxed from COD 4344351", "contact_space_group": "Fm-3m", "spin": "none, so any magnetic order is left out", "terminating_element": null, "segregated_element": null, "method": "Periodic cells of alternating semiconductor and contact, each with two interfaces and its own orientation of the contact, which takes the strain. The learned potential PET-MAD chose each cell's endings and arrangement. Our DFT code then relaxed all but the semiconductor's middle in r²SCAN (PAW, 480 eV). A barrier joins r²SCAN's Fermi level to the bulk's HSE06 band edges through the electrostatic potential in that middle, with spin–orbit coupling in the valence edge. It is the named face's, and the interface energy is the mean of that face's and the opposite one's. The interface energy is against the bulk semiconductor and the strained contact, whose strain energy is the learned potential's, at the chemical potentials given, which are in the middle of any range that is left free, and against the pure element for any added atoms. That with no reservoir has each cell at the potentials that favour it least, of those that the two crystals allow. A relaxation has settled once its forces are under 0.12 eV/Å and the next step promises under 0.03 eV, or once they are under 0.35 eV/Å and two steps have gained under 0.03 eV.", "check_against_measurements": {"summary": "This method failed its comparison with measurements on such contacts. Against 8 published barriers of cleanly laid or reacted contacts on bare 6H-SiC, it was 0.39 eV off (root mean square), and 0.18 eV too high on average. Seven more, on oxygen-covered 3C-SiC, were 0.71 eV too low. Over all 15, the difference between two contacts was 0.51 eV off, which is worse than the 0.41 eV of predicting none, and had the right sign in only 12 of 23 pairs that differ by 0.2 eV or more. Most compounds, and interface energies, are unchecked. The calculated gaps are 0.11 to 0.14 eV under the measured ones in Hara's thesis (Kyoto University). So these values are this method's, and aren't known to be a real contact's.", "properties": {}}, "notes": ["on this polar face the barrier is rough, as the potential's slope in the semiconductor's middle is followed in a straight line to the face", "every interface is clean and at 0 K; the search lets the outer 3 to 4 Å of each crystal mix, which for a reactive metal can take up most or all of the contact, as that may be only 11 Å thick", "the search is short and can miss the lowest arrangement, and the barriers have no image lowering or band bending", "the k-mesh is shifted to leave out the zone's centre, so states at a band's very edge aren't sampled; a negative barrier means that the Fermi level lies in the band, and its size is rough", "VASP supplied the band edges' small steps from the k-mesh to the true extrema, and the spin–orbit shift", "the search could add or remove outer atoms, so the element that meets the contact needn't be the one that usually ends this face"], "electron_barrier_eV": 1.05, "hole_barrier_eV": 1.86, "hse06_band_gap_eV": 2.91, "interface_energy_J_per_m2": 1.88, "interface_energy_with_no_reservoir_J_per_m2": 2.61, "values_are": "means over the cells", "cells_without_a_result": 0, "barrier_standard_error_eV": 0.25, "barrier_standard_error_is": "from these cells' scatter", "chemical_potentials_against_the_elements_eV": {"Si": -0.36, "C": -0.36, "La": -1.84, "Te": -1.84}, "cells": [{"contact_face": "(111)", "contact_strains_percent": [2.3, 2.3], "area_angstrom2": 57.4, "formula": "C63La15Si64Te12", "electron_barrier_eV": 0.8, "hole_barrier_eV": 2.11, "interface_energy_J_per_m2": 1.84, "rough_electron_barrier_at_the_opposite_face_eV": 2.35, "k_mesh": [4, 4, 1], "largest_force_eV_per_angstrom": 0.057, "relaxation_settled": true, "thickest_mixed_layer_angstrom": 0.0, "contact_atoms": 27, "contact_atoms_over_3.6_angstrom_from_the_semiconductors": 21, "structure_from_the_learned_potential": {"lattice_angstrom": [[-1.538, 7.993, 0.0], [-6.153, -5.329, 0.0], [2.073, 5.348, 40.132]], "species": ["Te", "Te", "Te", "La", "La", "La", "C", "C", "C", "C", "C", "C", "C", "Si", "Si", "Si", "Si", "Si", "Si", "Si", "C", "C", "C", "C", "C", "C", "C", "Si", "Si", "Si", "Si", "Si", "Si", "Si", "C", "C", "C", "C", "C", "C", "C", "Si", "Si", "Si", "Si", "Si", "Si", "Si", "C", "C", "C", "C", "C", "C", "C", "Si", "Si", "Si", "Si", "Si", "Si", "Si", "C", "C", "C", "C", "C", "C", "C", "Si", "Si", "Si", "Si", "Si", "Si", "Si", "C", "C", "C", "C", "C", "C", "C", "Si", "Si", "Si", "Si", "Si", "Si", "Si", "C", "C", "C", "C", "C", "C", "C", "Si", "Si", "Si", "Si", "Si", "Si", "Si", "C", "C", "C", "C", "C", "C", "C", "Si", "Si", "Si", "Si", "Si", "Si", "Si", "C", "C", "C", "C", "C", "C", "C", "Si", "Si", "Si", "Si", "Si", "Si", "Si", "Si", "La", "La", "La", "Te", "Te", "Te", "La", "La", "La", "Te", "Te", "Te", "La", "La", "La", "Te", "Te", "Te", "La", "La", "La"], "cartesian_positions_angstrom": [[-6.166, 3.545, -14.607], [-3.085, -0.006, -14.437], [-1.551, 4.439, -14.174], [-3.985, 2.454, -12.309], [-2.041, 7.547, -12.307], [-4.748, -2.022, -12.304], [-6.155, 3.553, -10.553], [-3.1, -1.76, -10.398], [-1.542, 0.86, -10.4], [-4.592, 0.902, -10.398], [-3.069, 3.514, -10.364], [-6.127, -1.749, -10.365], [-1.578, 6.228, -10.362], [-1.541, 4.44, -9.851], [-4.608, 4.438, -9.831], [-6.162, 1.771, -9.83], [-6.157, -3.544, -9.831], [-4.614, -0.826, -9.702], [-3.026, 1.742, -9.701], [-1.594, -0.916, -9.698], [-4.627, 4.436, -7.9], [-6.146, -3.56, -7.9], [-6.153, 1.788, -7.899], [-1.539, 4.44, -7.889], [-4.613, -0.878, -7.826], [-3.07, 1.767, -7.825], [-1.551, -0.892, -7.823], [-4.622, 2.668, -7.255], [-7.687, 2.667, -7.255], [-4.617, -2.672, -7.256], [-1.523, 2.673, -7.251], [-6.172, 0.01, -7.252], [-3.079, 5.308, -7.251], [-3.078, -0.001, -7.198], [-4.617, -2.666, -5.349], [-6.159, 0.005, -5.347], [-3.078, -0.0, -5.317], [-4.618, 2.665, -5.349], [0.0, 0.0, -5.349], [-1.533, 2.665, -5.347], [-3.081, 5.322, -5.347], [-6.153, -3.554, -4.726], [-1.539, 4.441, -4.727], [-4.622, -0.889, -4.724], [-6.154, 1.778, -4.726], [-1.536, -0.893, -4.724], [-3.076, 1.782, -4.724], [-4.618, 4.44, -4.726], [-6.153, -3.553, -2.831], [-1.538, 4.441, -2.831], [-4.615, -0.888, -2.831], [-6.153, 1.776, -2.831], [-1.538, -0.888, -2.831], [-3.077, 1.776, -2.831], [-4.615, 4.441, -2.831], [-1.538, 0.888, -2.204], [-3.077, 3.553, -2.204], [-6.153, -1.776, -2.204], [-1.538, 6.217, -2.204], [-3.077, -1.776, -2.204], [-4.615, 0.888, -2.204], [-6.153, 3.553, -2.204], [-1.538, 0.888, -0.317], [-3.077, 3.553, -0.317], [-6.153, -1.776, -0.317], [-1.538, 6.217, -0.317], [-3.077, -1.776, -0.317], [-4.615, 0.888, -0.317], [-6.153, 3.553, -0.317], [-4.615, -2.664, 0.314], [-6.153, 0.0, 0.314], [-3.077, 0.0, 0.314], [-4.615, 2.664, 0.314], [0.0, 0.0, 0.314], [-1.538, 2.664, 0.314], [-3.077, 5.329, 0.314], [-4.615, -2.664, 2.206], [-6.153, 0.0, 2.206], [-3.077, 0.0, 2.206], [-4.615, 2.664, 2.206], [0.0, 0.0, 2.206], [-1.538, 2.664, 2.206], [-3.077, 5.329, 2.206], [-1.538, 0.888, 2.831], [-3.077, 3.553, 2.831], [-6.153, -1.776, 2.831], [-1.538, 6.217, 2.831], [-3.077, -1.776, 2.831], [-4.615, 0.888, 2.831], [-6.153, 3.553, 2.831], [-1.54, 0.889, 4.726], [-3.076, 3.554, 4.731], [-6.157, -1.765, 4.722], [-1.538, 6.217, 4.726], [-3.084, -1.783, 4.722], [-4.604, 0.886, 4.722], [-6.152, 3.554, 4.726], [-6.154, -3.537, 5.332], [-1.542, 4.444, 5.358], [-4.615, -0.888, 5.352], [-6.14, 1.771, 5.333], [-1.551, -0.896, 5.333], [-3.074, 1.779, 5.358], [-4.614, 4.437, 5.358], [-6.154, -3.526, 7.218], [-1.56, -0.899, 7.218], [-6.131, 1.766, 7.22], [-4.615, -0.887, 7.253], [-4.612, 4.437, 7.267], [-3.073, 1.783, 7.267], [-1.544, 4.443, 7.267], [-7.692, 2.666, 7.724], [-4.607, -2.657, 7.88], [-6.152, -0.008, 7.882], [-3.086, 0.006, 7.882], [-4.609, 2.664, 7.896], [-3.081, 5.328, 7.896], [-1.539, 2.672, 7.896], [-1.542, 7.993, 9.556], [-4.606, -2.663, 9.79], [-6.16, -0.009, 9.791], [-3.086, 0.011, 9.792], [-3.083, 5.332, 9.842], [-4.618, 2.66, 9.844], [-1.537, 2.669, 9.843], [-6.225, 1.789, 10.261], [-6.132, -3.618, 10.26], [-1.497, -0.834, 10.264], [-1.533, 4.463, 10.514], [-4.638, 4.438, 10.516], [-3.063, 1.762, 10.517], [-4.617, -0.888, 10.526], [-6.156, -5.318, 12.126], [-0.816, 2.707, 13.037], [-4.944, 2.057, 13.036], [-3.453, 5.931, 13.047], [-2.598, 0.763, 14.919], [-4.173, -3.442, 14.974], [-7.035, 0.038, 14.953], [-4.584, -0.84, 16.863], [-7.724, 2.675, 16.747], [-3.034, 3.521, 16.679], [-3.538, 6.15, 18.52], [-5.13, 1.883, 18.52], [-6.678, -2.67, 18.519], [-7.098, 0.004, 20.314], [-2.587, 0.848, 20.269], [-5.666, 4.517, 20.384], [-4.589, -0.797, 22.161], [-7.75, 2.646, 22.1], [-3.012, 3.52, 22.078], [-3.638, 6.103, 23.84], [-5.185, 1.923, 23.836], [-6.537, -2.654, 23.833]]}, "structure_relaxed_in_r2scan": {"lattice_angstrom": [[-1.538, 7.993, 0.0], [-6.153, -5.329, 0.0], [2.048, 5.325, 40.37]], "species": ["Te", "Te", "Te", "La", "La", "La", "C", "C", "C", "C", "C", "C", "C", "Si", "Si", "Si", "Si", "Si", "Si", "Si", "C", "C", "C", "C", "C", "C", "C", "Si", "Si", "Si", "Si", "Si", "Si", "Si", "C", "C", "C", "C", "C", "C", "C", "Si", "Si", "Si", "Si", "Si", "Si", "Si", "C", "C", "C", "C", "C", "C", "C", "Si", "Si", "Si", "Si", "Si", "Si", "Si", "C", "C", "C", "C", "C", "C", "C", "Si", "Si", "Si", "Si", "Si", "Si", "Si", "C", "C", "C", "C", "C", "C", "C", "Si", "Si", "Si", "Si", "Si", "Si", "Si", "C", "C", "C", "C", "C", "C", "C", "Si", "Si", "Si", "Si", "Si", "Si", "Si", "C", "C", "C", "C", "C", "C", "C", "Si", "Si", "Si", "Si", "Si", "Si", "Si", "C", "C", "C", "C", "C", "C", "C", "Si", "Si", "Si", "Si", "Si", "Si", "Si", "Si", "La", "La", "La", "Te", "Te", "Te", "La", "La", "La", "Te", "Te", "Te", "La", "La", "La", "Te", "Te", "Te", "La", "La", "La"], "cartesian_positions_angstrom": [[-6.155, 3.555, -14.689], [-3.078, -0.005, -14.51], [-1.546, 4.45, -14.362], [-4.044, 2.473, -12.248], [-1.994, 7.59, -12.25], [-4.739, -2.07, -12.25], [-6.154, 3.552, -10.578], [-3.088, -1.763, -10.401], [-1.545, 0.871, -10.4], [-4.598, 0.89, -10.4], [-3.068, 3.519, -10.359], [-6.13, -1.752, -10.36], [-1.573, 6.226, -10.359], [-1.538, 4.44, -9.847], [-4.604, 4.446, -9.814], [-6.155, 1.764, -9.814], [-6.164, -3.546, -9.814], [-4.607, -0.826, -9.696], [-3.027, 1.736, -9.697], [-1.598, -0.912, -9.697], [-4.628, 4.436, -7.892], [-6.143, -3.562, -7.892], [-6.15, 1.79, -7.892], [-1.538, 4.44, -7.893], [-4.61, -0.881, -7.828], [-3.073, 1.768, -7.828], [-1.547, -0.888, -7.828], [-4.62, 2.669, -7.249], [-7.686, 2.666, -7.249], [-4.616, -2.671, -7.249], [-1.525, 2.675, -7.253], [-6.169, 0.006, -7.253], [-3.074, 5.312, -7.253], [-3.077, -0.0, -7.2], [-4.616, -2.666, -5.345], [-6.157, 0.006, -5.347], [-3.076, -0.0, -5.319], [-4.616, 2.666, -5.345], [0.002, -0.0, -5.345], [-1.532, 2.664, -5.347], [-3.08, 5.323, -5.347], [-6.152, -3.554, -4.726], [-1.538, 4.441, -4.728], [-4.62, -0.889, -4.724], [-6.153, 1.778, -4.726], [-1.536, -0.892, -4.724], [-3.074, 1.781, -4.724], [-4.616, 4.44, -4.726], [-6.153, -3.553, -2.831], [-1.538, 4.441, -2.831], [-4.615, -0.888, -2.831], [-6.153, 1.776, -2.831], [-1.538, -0.888, -2.831], [-3.077, 1.776, -2.831], [-4.615, 4.441, -2.831], [-1.538, 0.888, -2.204], [-3.077, 3.553, -2.204], [-6.153, -1.776, -2.204], [-1.538, 6.217, -2.204], [-3.077, -1.776, -2.204], [-4.615, 0.888, -2.204], [-6.153, 3.553, -2.204], [-1.538, 0.888, -0.317], [-3.077, 3.553, -0.317], [-6.153, -1.776, -0.317], [-1.538, 6.217, -0.317], [-3.077, -1.776, -0.317], [-4.615, 0.888, -0.317], [-6.153, 3.553, -0.317], [-4.615, -2.664, 0.314], [-6.153, 0.0, 0.314], [-3.077, 0.0, 0.314], [-4.615, 2.664, 0.314], [0.0, 0.0, 0.314], [-1.538, 2.664, 0.314], [-3.077, 5.329, 0.314], [-4.615, -2.664, 2.206], [-6.153, 0.0, 2.206], [-3.077, 0.0, 2.206], [-4.615, 2.664, 2.206], [0.0, 0.0, 2.206], [-1.538, 2.664, 2.206], [-3.077, 5.329, 2.206], [-1.538, 0.888, 2.831], [-3.077, 3.553, 2.831], [-6.153, -1.776, 2.831], [-1.538, 6.217, 2.831], [-3.077, -1.776, 2.831], [-4.615, 0.888, 2.831], [-6.153, 3.553, 2.831], [-1.538, 0.889, 4.727], [-3.077, 3.553, 4.734], [-6.156, -1.764, 4.724], [-1.539, 6.216, 4.727], [-3.085, -1.785, 4.724], [-4.603, 0.885, 4.724], [-6.152, 3.552, 4.727], [-6.153, -3.535, 5.33], [-1.542, 4.444, 5.358], [-4.615, -0.888, 5.354], [-6.138, 1.768, 5.33], [-1.553, -0.896, 5.33], [-3.072, 1.778, 5.358], [-4.615, 4.437, 5.358], [-6.152, -3.525, 7.212], [-1.561, -0.9, 7.212], [-6.13, 1.763, 7.212], [-4.615, -0.888, 7.258], [-4.614, 4.436, 7.27], [-3.071, 1.78, 7.269], [-1.543, 4.444, 7.271], [-7.691, 2.665, 7.704], [-4.609, -2.659, 7.891], [-6.151, -0.007, 7.892], [-3.084, 0.003, 7.891], [-4.61, 2.658, 7.893], [-3.084, 5.33, 7.895], [-1.534, 2.671, 7.894], [-1.538, 7.994, 9.52], [-4.61, -2.669, 9.809], [-6.158, -0.001, 9.81], [-3.075, 0.006, 9.806], [-3.089, 5.337, 9.836], [-4.614, 2.651, 9.828], [-1.527, 2.671, 9.833], [-6.224, 1.796, 10.257], [-6.132, -3.625, 10.258], [-1.486, -0.831, 10.258], [-1.55, 4.474, 10.524], [-4.638, 4.412, 10.524], [-3.044, 1.769, 10.528], [-4.613, -0.887, 10.592], [-6.142, -5.343, 12.088], [-0.815, 2.758, 12.986], [-4.888, 1.975, 13.01], [-3.512, 5.892, 12.995], [-2.556, 0.729, 14.942], [-4.208, -3.5, 14.967], [-7.044, 0.068, 14.956], [-4.597, -0.897, 16.846], [-7.7, 2.662, 16.822], [-3.037, 3.532, 16.629], [-3.582, 6.145, 18.571], [-5.082, 1.812, 18.583], [-6.7, -2.654, 18.557], [-7.172, 0.006, 20.396], [-2.508, 0.85, 20.386], [-5.71, 4.458, 20.432], [-4.611, -0.833, 22.218], [-7.738, 2.634, 22.232], [-3.049, 3.518, 22.188], [-3.636, 6.125, 23.982], [-5.199, 1.871, 23.986], [-6.566, -2.672, 23.994]]}}, {"contact_face": "(111)", "contact_strains_percent": [0.5, 0.5], "area_angstrom2": 73.8, "formula": "C81La19Si82Te16", "electron_barrier_eV": 1.3, "hole_barrier_eV": 1.61, "interface_energy_J_per_m2": 1.92, "rough_electron_barrier_at_the_opposite_face_eV": 2.17, "k_mesh": [4, 4, 1], "largest_force_eV_per_angstrom": 0.099, "relaxation_settled": true, "thickest_mixed_layer_angstrom": 0.0, "contact_atoms": 35, "contact_atoms_over_3.6_angstrom_from_the_semiconductors": 28, "structure_from_the_learned_potential": {"lattice_angstrom": [[9.23, 0.0, 0.0], [-4.615, 7.993, 0.0], [-3.854, 1.491, 40.357]], "species": ["Te", "Te", "Te", "Te", "La", "La", "La", "La", "C", "C", "C", "C", "C", "C", "C", "C", "C", "Si", "Si", "Si", "Si", "Si", "Si", "Si", "Si", "Si", "C", "C", "C", "C", "C", "C", "C", "C", "C", "Si", "Si", "Si", "Si", "Si", "Si", "Si", "Si", "Si", "C", "C", "C", "C", "C", "C", "C", "C", "C", "Si", "Si", "Si", "Si", "Si", "Si", "Si", "Si", "Si", "C", "C", "C", "C", "C", "C", "C", "C", "C", "Si", "Si", "Si", "Si", "Si", "Si", "Si", "Si", "Si", "C", "C", "C", "C", "C", "C", "C", "C", "C", "Si", "Si", "Si", "Si", "Si", "Si", "Si", "Si", "Si", "C", "C", "C", "C", "C", "C", "C", "C", "C", "Si", "Si", "Si", "Si", "Si", "Si", "Si", "Si", "Si", "C", "C", "C", "C", "C", "C", "C", "C", "C", "Si", "Si", "Si", "Si", "Si", "Si", "Si", "Si", "Si", "C", "C", "C", "C", "C", "C", "C", "C", "C", "Si", "Si", "Si", "Si", "Si", "Si", "Si", "Si", "Si", "C", "C", "C", "C", "C", "C", "C", "C", "C", "Si", "Si", "Si", "Si", "Si", "Si", "Si", "Si", "Si", "Si", "La", "La", "La", "Te", "Te", "Te", "Te", "La", "La", "La", "La", "Te", "Te", "Te", "Te", "La", "La", "La", "La", "Te", "Te", "Te", "Te", "La", "La", "La", "La"], "cartesian_positions_angstrom": [[5.34, 3.095, -14.488], [0.8, 3.099, -14.505], [-1.54, 7.161, -14.501], [3.072, 7.114, -14.154], [3.068, 1.795, -12.359], [0.453, 5.599, -12.332], [5.702, 5.599, -12.328], [7.69, 2.139, -12.33], [6.155, 3.553, -10.488], [-0.004, 3.554, -10.488], [-1.54, 6.214, -10.489], [1.572, 0.908, -10.41], [3.075, 3.513, -10.411], [4.579, 0.908, -10.409], [7.69, 0.898, -10.336], [1.527, 6.213, -10.336], [4.622, 6.212, -10.338], [-1.54, 4.441, -9.846], [3.074, 7.105, -9.814], [4.592, 4.403, -9.782], [1.558, 4.404, -9.782], [6.109, 1.776, -9.78], [0.041, 1.775, -9.78], [-3.057, 7.142, -9.78], [-0.023, 7.143, -9.78], [3.076, 1.774, -9.628], [-1.54, 4.44, -7.915], [3.075, 7.105, -7.875], [4.616, 4.426, -7.872], [1.534, 4.428, -7.872], [-3.065, 7.108, -7.871], [6.143, 1.785, -7.871], [0.008, 1.785, -7.871], [-0.014, 7.107, -7.871], [3.075, 1.776, -7.782], [-3.074, 5.325, -7.266], [-0.006, 5.324, -7.265], [-1.54, 2.669, -7.265], [3.075, 5.331, -7.254], [6.154, -0.002, -7.254], [9.225, -0.002, -7.254], [4.625, 2.67, -7.213], [1.525, 2.671, -7.213], [-1.539, 7.979, -7.214], [0.0, -0.001, -5.348], [7.691, 2.667, -5.354], [6.153, 5.328, -5.356], [-1.539, 7.99, -5.327], [1.533, 2.666, -5.326], [-0.003, 5.327, -5.355], [1.535, 7.994, -5.348], [4.617, 2.665, -5.326], [3.076, 5.328, -5.348], [3.075, 7.105, -4.73], [6.157, 1.775, -4.724], [4.616, 4.444, -4.724], [-3.079, 7.102, -4.724], [-0.005, 1.774, -4.725], [-1.54, 4.441, -4.731], [0.001, 7.101, -4.724], [3.075, 1.776, -4.718], [1.537, 4.445, -4.725], [3.077, 7.105, -2.831], [6.153, 1.776, -2.831], [4.615, 4.441, -2.831], [-3.077, 7.105, -2.831], [0.0, 1.776, -2.831], [-1.538, 4.441, -2.831], [0.0, 7.105, -2.831], [3.077, 1.776, -2.831], [1.538, 4.441, -2.831], [1.538, 6.217, -2.204], [4.615, 0.888, -2.204], [3.077, 3.553, -2.204], [4.615, 6.217, -2.204], [7.692, 0.888, -2.204], [6.153, 3.553, -2.204], [-1.538, 6.217, -2.204], [1.538, 0.888, -2.204], [0.0, 3.553, -2.204], [1.538, 6.217, -0.317], [4.615, 0.888, -0.317], [3.077, 3.553, -0.317], [4.615, 6.217, -0.317], [7.692, 0.888, -0.317], [6.153, 3.553, -0.317], [-1.538, 6.217, -0.317], [1.538, 0.888, -0.317], [0.0, 3.553, -0.317], [0.0, 0.0, 0.314], [7.692, 2.664, 0.314], [6.153, 5.329, 0.314], [-1.538, 7.993, 0.314], [1.538, 2.664, 0.314], [0.0, 5.329, 0.314], [1.538, 7.993, 0.314], [4.615, 2.664, 0.314], [3.077, 5.329, 0.314], [0.0, 0.0, 2.206], [7.692, 2.664, 2.206], [6.153, 5.329, 2.206], [-1.538, 7.993, 2.206], [1.538, 2.664, 2.206], [0.0, 5.329, 2.206], [1.538, 7.993, 2.206], [4.615, 2.664, 2.206], [3.077, 5.329, 2.206], [1.538, 6.217, 2.831], [4.615, 0.888, 2.831], [3.077, 3.553, 2.831], [4.615, 6.217, 2.831], [7.692, 0.888, 2.831], [6.153, 3.553, 2.831], [-1.538, 6.217, 2.831], [1.538, 0.888, 2.831], [0.0, 3.553, 2.831], [1.539, 6.214, 4.722], [4.613, 0.888, 4.722], [3.076, 3.554, 4.729], [4.62, 6.213, 4.717], [7.695, 0.89, 4.722], [6.154, 3.561, 4.72], [-1.543, 6.212, 4.717], [1.538, 0.889, 4.726], [0.001, 3.555, 4.73], [3.086, 7.098, 5.331], [6.153, 1.788, 5.328], [4.614, 4.442, 5.356], [-3.076, 7.103, 5.345], [0.002, 1.78, 5.357], [-1.538, 4.442, 5.357], [-0.009, 7.097, 5.331], [3.074, 1.779, 5.356], [1.539, 4.44, 5.363], [6.152, 1.795, 7.205], [-0.013, 7.093, 7.214], [3.091, 7.094, 7.215], [-3.076, 7.104, 7.235], [3.074, 1.783, 7.256], [0.003, 1.784, 7.257], [-1.536, 4.441, 7.26], [4.612, 4.442, 7.258], [1.539, 4.443, 7.274], [1.537, 7.998, 7.742], [-1.546, 7.993, 7.859], [-4.606, 7.995, 7.858], [7.686, 2.663, 7.88], [4.619, 2.665, 7.88], [-3.078, 5.334, 7.884], [-0.003, 5.328, 7.893], [3.08, 5.328, 7.894], [1.539, 2.667, 7.911], [6.149, 0.011, 9.572], [3.068, 0.004, 9.755], [0.007, 0.005, 9.757], [-3.08, 5.335, 9.772], [7.668, 2.654, 9.789], [4.632, 2.654, 9.789], [-0.005, 5.334, 9.838], [1.537, 2.673, 9.838], [3.075, 5.338, 9.842], [0.042, 7.165, 10.276], [3.032, 7.172, 10.266], [6.15, 1.707, 10.355], [3.104, 1.764, 10.44], [-0.03, 1.767, 10.438], [-1.578, 4.426, 10.454], [4.65, 4.426, 10.456], [-3.076, 7.099, 10.48], [1.535, 4.446, 10.514], [1.53, 7.941, 12.174], [-0.622, 5.888, 12.977], [3.651, 5.884, 12.964], [1.533, 2.118, 12.964], [6.134, 4.646, 14.846], [8.537, 0.644, 14.839], [3.739, 0.632, 14.857], [1.522, 4.592, 15.046], [1.538, 7.424, 16.567], [3.925, 3.243, 16.75], [-3.107, 7.266, 16.796], [-0.88, 3.238, 16.752], [3.758, 5.952, 18.565], [6.132, 1.907, 18.63], [-0.705, 5.966, 18.516], [1.526, 1.982, 18.528], [3.752, 0.608, 20.442], [1.473, 4.55, 20.461], [8.512, 0.656, 20.44], [6.195, 4.644, 20.398], [1.532, 7.284, 22.17], [3.862, 3.299, 22.187], [-3.108, 7.252, 22.248], [-0.812, 3.278, 22.335], [1.628, 1.907, 24.001], [-0.763, 6.059, 24.016], [6.028, 1.879, 24.019], [3.8, 5.937, 23.947]]}, "structure_relaxed_in_r2scan": {"lattice_angstrom": [[9.23, 0.0, 0.0], [-4.615, 7.993, 0.0], [-3.848, 1.557, 40.611]], "species": ["Te", "Te", "Te", "Te", "La", "La", "La", "La", "C", "C", "C", "C", "C", "C", "C", "C", "C", "Si", "Si", "Si", "Si", "Si", "Si", "Si", "Si", "Si", "C", "C", "C", "C", "C", "C", "C", "C", "C", "Si", "Si", "Si", "Si", "Si", "Si", "Si", "Si", "Si", "C", "C", "C", "C", "C", "C", "C", "C", "C", "Si", "Si", "Si", "Si", "Si", "Si", "Si", "Si", "Si", "C", "C", "C", "C", "C", "C", "C", "C", "C", "Si", "Si", "Si", "Si", "Si", "Si", "Si", "Si", "Si", "C", "C", "C", "C", "C", "C", "C", "C", "C", "Si", "Si", "Si", "Si", "Si", "Si", "Si", "Si", "Si", "C", "C", "C", "C", "C", "C", "C", "C", "C", "Si", "Si", "Si", "Si", "Si", "Si", "Si", "Si", "Si", "C", "C", "C", "C", "C", "C", "C", "C", "C", "Si", "Si", "Si", "Si", "Si", "Si", "Si", "Si", "Si", "C", "C", "C", "C", "C", "C", "C", "C", "C", "Si", "Si", "Si", "Si", "Si", "Si", "Si", "Si", "Si", "C", "C", "C", "C", "C", "C", "C", "C", "C", "Si", "Si", "Si", "Si", "Si", "Si", "Si", "Si", "Si", "Si", "La", "La", "La", "Te", "Te", "Te", "Te", "La", "La", "La", "La", "Te", "Te", "Te", "Te", "La", "La", "La", "La", "Te", "Te", "Te", "Te", "La", "La", "La", "La"], "cartesian_positions_angstrom": [[5.355, 3.098, -14.582], [0.793, 3.098, -14.586], [-1.532, 7.136, -14.595], [3.072, 7.114, -14.352], [3.081, 1.771, -12.341], [0.411, 5.564, -12.255], [5.748, 5.567, -12.256], [7.695, 2.192, -12.255], [6.162, 3.557, -10.496], [-0.006, 3.557, -10.495], [-1.537, 6.209, -10.496], [1.575, 0.908, -10.4], [3.078, 3.511, -10.401], [4.582, 0.908, -10.4], [7.693, 0.89, -10.342], [1.538, 6.216, -10.342], [4.618, 6.216, -10.343], [-1.537, 4.441, -9.816], [3.078, 7.106, -9.811], [4.587, 4.395, -9.779], [1.569, 4.394, -9.778], [6.1, 1.775, -9.778], [0.056, 1.774, -9.777], [-3.051, 7.153, -9.777], [-0.024, 7.153, -9.778], [3.078, 1.777, -9.628], [-1.538, 4.44, -7.899], [3.076, 7.105, -7.883], [4.621, 4.429, -7.875], [1.534, 4.43, -7.875], [-3.064, 7.108, -7.874], [6.146, 1.788, -7.875], [0.01, 1.786, -7.874], [-0.011, 7.106, -7.874], [3.077, 1.776, -7.785], [-3.075, 5.329, -7.26], [-0.001, 5.328, -7.259], [-1.537, 2.666, -7.259], [3.078, 5.335, -7.257], [6.159, -0.002, -7.257], [9.224, -0.003, -7.258], [4.628, 2.672, -7.212], [1.526, 2.673, -7.212], [-1.537, 7.978, -7.212], [0.003, 0.002, -5.353], [7.691, 2.667, -5.353], [6.154, 5.328, -5.354], [-1.539, 7.99, -5.326], [1.535, 2.666, -5.326], [-0.001, 5.329, -5.353], [1.536, 7.994, -5.352], [4.618, 2.667, -5.326], [3.076, 5.328, -5.352], [3.078, 7.106, -4.73], [6.158, 1.774, -4.722], [4.615, 4.446, -4.722], [-3.08, 7.102, -4.722], [-0.005, 1.775, -4.722], [-1.538, 4.442, -4.727], [0.003, 7.103, -4.722], [3.077, 1.777, -4.715], [1.538, 4.445, -4.722], [3.077, 7.105, -2.831], [6.153, 1.776, -2.831], [4.615, 4.441, -2.831], [-3.077, 7.105, -2.831], [0.0, 1.776, -2.831], [-1.538, 4.441, -2.831], [0.0, 7.105, -2.831], [3.077, 1.776, -2.831], [1.538, 4.441, -2.831], [1.538, 6.217, -2.204], [4.615, 0.888, -2.204], [3.077, 3.553, -2.204], [4.615, 6.217, -2.204], [7.692, 0.888, -2.204], [6.153, 3.553, -2.204], [-1.538, 6.217, -2.204], [1.538, 0.888, -2.204], [0.0, 3.553, -2.204], [1.538, 6.217, -0.317], [4.615, 0.888, -0.317], [3.077, 3.553, -0.317], [4.615, 6.217, -0.317], [7.692, 0.888, -0.317], [6.153, 3.553, -0.317], [-1.538, 6.217, -0.317], [1.538, 0.888, -0.317], [0.0, 3.553, -0.317], [0.0, 0.0, 0.314], [7.692, 2.664, 0.314], [6.153, 5.329, 0.314], [-1.538, 7.993, 0.314], [1.538, 2.664, 0.314], [0.0, 5.329, 0.314], [1.538, 7.993, 0.314], [4.615, 2.664, 0.314], [3.077, 5.329, 0.314], [0.0, 0.0, 2.206], [7.692, 2.664, 2.206], [6.153, 5.329, 2.206], [-1.538, 7.993, 2.206], [1.538, 2.664, 2.206], [0.0, 5.329, 2.206], [1.538, 7.993, 2.206], [4.615, 2.664, 2.206], [3.077, 5.329, 2.206], [1.538, 6.217, 2.831], [4.615, 0.888, 2.831], [3.077, 3.553, 2.831], [4.615, 6.217, 2.831], [7.692, 0.888, 2.831], [6.153, 3.553, 2.831], [-1.538, 6.217, 2.831], [1.538, 0.888, 2.831], [0.0, 3.553, 2.831], [1.536, 6.213, 4.722], [4.611, 0.886, 4.721], [3.074, 3.552, 4.732], [4.619, 6.212, 4.716], [7.696, 0.884, 4.721], [6.151, 3.561, 4.72], [-1.542, 6.21, 4.717], [1.536, 0.887, 4.727], [0.003, 3.554, 4.731], [3.085, 7.094, 5.332], [6.154, 1.786, 5.324], [4.612, 4.44, 5.359], [-3.076, 7.099, 5.346], [0.001, 1.778, 5.36], [-1.538, 4.438, 5.358], [-0.011, 7.096, 5.332], [3.073, 1.776, 5.359], [1.538, 4.44, 5.367], [6.154, 1.793, 7.198], [-0.015, 7.09, 7.215], [3.091, 7.092, 7.214], [-3.076, 7.093, 7.235], [3.069, 1.781, 7.259], [0.006, 1.779, 7.261], [-1.536, 4.439, 7.261], [4.61, 4.436, 7.262], [1.538, 4.44, 7.284], [1.538, 8.0, 7.724], [-1.553, 7.99, 7.857], [-4.602, 7.988, 7.858], [7.687, 2.659, 7.881], [4.619, 2.657, 7.882], [-3.078, 5.324, 7.902], [-0.006, 5.325, 7.901], [3.081, 5.327, 7.9], [1.537, 2.664, 7.93], [6.153, 0.025, 9.558], [3.066, -0.004, 9.755], [0.01, -0.0, 9.756], [-3.078, 5.311, 9.792], [7.677, 2.643, 9.796], [4.626, 2.646, 9.796], [-0.006, 5.347, 9.839], [1.538, 2.674, 9.853], [3.077, 5.344, 9.837], [0.04, 7.174, 10.237], [3.038, 7.173, 10.237], [6.151, 1.726, 10.344], [3.112, 1.75, 10.454], [-0.036, 1.752, 10.456], [-1.567, 4.404, 10.502], [4.64, 4.407, 10.505], [-3.079, 7.084, 10.52], [1.535, 4.466, 10.519], [1.534, 8.015, 12.075], [-0.653, 5.982, 12.85], [3.716, 5.98, 12.86], [1.538, 2.176, 12.876], [6.15, 4.698, 14.88], [8.522, 0.725, 14.882], [3.773, 0.723, 14.895], [1.532, 4.687, 14.985], [1.542, 7.431, 16.678], [3.875, 3.352, 16.797], [-3.094, 7.355, 16.762], [-0.818, 3.337, 16.774], [3.809, 6.031, 18.605], [6.147, 2.013, 18.625], [-0.757, 6.029, 18.607], [1.52, 2.037, 18.623], [3.842, 0.693, 20.518], [1.543, 4.686, 20.526], [8.446, 0.678, 20.501], [6.144, 4.672, 20.486], [1.532, 7.34, 22.342], [3.852, 3.344, 22.331], [-3.081, 7.33, 22.334], [-0.773, 3.341, 22.398], [1.609, 1.979, 24.183], [-0.77, 6.084, 24.183], [6.074, 1.966, 24.182], [3.831, 5.994, 24.117]]}}], "notes_on_the_results": {"notes": ["the search could add or remove atoms at the chemical potentials given, as if from a reservoir, and the interface energy includes what that gained; had the two crystals been their only source, with pure elements left over, the same cells would give 2.61 J/m², or less if those elements reacted in turn"]}, "run_times": ["structure search with the learned potential PET-MAD, 2 runs (154 to 198 atoms): 465 to 701 s each on 16 vCPUs (AMD EPYC, Intel Xeon).", "r²SCAN relaxation in our DFT code, 2 runs (154 to 198 atoms): 499 to 517 s each on 16 vCPUs (Intel Xeon).", "r²SCAN single point in our DFT code (154 atoms): 553 s on 16 vCPUs (Intel Xeon).", "r²SCAN single point in our DFT code (198 atoms): 201 s on 16 vCPUs (AMD EPYC)."]}